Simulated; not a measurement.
{"material": "amorphous Ta₀.₉Be₀.₁O₂.₀₁N₀.₂₂ on monolayer WSe₂", "family": "amorphous insulators on monolayer channels", "design": {"channel": "WSe2", "host": "Ta", "guest": "Be", "share": 0.1, "nitrogen": 0.1}, "what": "one periodic stack of amorphous Ta₀.₉Be₀.₁O₂.₀₁N₀.₂₂ and monolayer WSe₂, with two interfaces", "formula": "Be4Ta35W12H8N9O82Se24", "method": "A stack is periodic, with one perfect trigonal prismatic sheet of 12 formula units between the two faces of a film of the insulator. The film was melted and quenched alone by the learned potential PET-MAD, with every mass set to 25 u, and four hydrogens on each face, which extra anions balance (two H₂O in an oxide). Restraints kept it within 21 Å, the anions apart, and each hydrogen on an anion near its face. That potential, with D3's dispersion, laid the sheet on the film and set the stack's height. Then r²SCAN+rVV10 relaxed its atoms for up to about eight steps at Γ, and r²SCAN at one other k-point lined up the sheet and the film's middle by the potentials at their atoms. The insulator's edges are medians over 6 cells of the glass alone, which PET-MAD quenched and r²SCAN relaxed. They are from PBE0 with 1/ε∞ of exact exchange, in one snapshot of PET-MAD's zero-point and 300 K vibrations. The sheet is cut from the 2H crystal, as r²SCAN+rVV10 relaxes that. Its edges are the free sheet's in HSE06, each moved as spin–orbit coupling moves r²SCAN's. The code is our DFT code, but for the crystal, the spin–orbit shifts and the glass's ε∞, which are VASP's.", "check_against_measurements": {"summary": "This method failed its check, against 20 barriers for holes by photoemission on MoS₂ and WS₂ of one or more layers. A change of insulator was 1.31 eV off (root mean square), where 0.5 was allowed and predicting no change gives 1.28. The values were 1.0 eV off, and the worst, one each of TiO₂ and ZnO, 2.5 eV. Three changes of channel on silica were 0.95 eV off, against 0.57. Six conduction edges by internal photoemission were from 0.4 eV too low to 1.4 eV too high. These figures are from before hydrogen was tethered to the anions in the melt. The channel's gap, which the barrier for electrons subtracts, is unchecked, as are the density, the permittivity and the bonds.", "properties": {}}, "caveats": ["The barriers rest on the dipoles of the film's faces, which the potential and the assumed amount of hydrogen set, and the standard errors leave that out. The potential feels no long-range field, and nothing keeps a film unpolarised. So a stack's barriers are for the film's middle, between faces whose own can differ by 2 eV. An insulator that is grown on a sheet may meet it quite differently, and its screening of the sheet's gap isn't included.", "A stack has a gap if r²SCAN gives it over 0.3 eV at its one k-point. The others are averaged in, and the mean is unsound if they are the majority.", "By our own rule, a cell is partly crystallised if its cations' strongest Bragg peak is over half a perfect crystal's. Glassy ones have 0.15 to 0.4 of it, and some lie between.", "The hybrid's gaps of these glasses can miss those of real films by about 2 eV either way. Silica's is 9.9 eV against a measured 8.9 (Afanas'ev and Stesmans, 2000).", "The quick quench leaves defects in some films, such as molecules of water, or silicon with under four anions."], "this_stack": {"electron_barrier_ev": 0.556, "hole_barrier_ev": 2.354, "r2scan_gap_at_one_k_point_ev": 1.93}, "mean_of_all_stacks": {"electron_barrier_ev": 0.131, "hole_barrier_ev": 2.779, "percent_with_a_gap": 100.0}, "partly_crystallised": false, "strongest_bragg_peak_of_the_cations": 0.195, "closest_pair_across_without_hydrogen": {"atoms": "Se–O", "angstrom": 3.19}, "hydrogens_on_no_anion": 0, "oxygens_with_two_or_more_hydrogens": 0, "quench_ps": 13.8, "structure_from_learned_potential": {"lattice_angstrom": [[11.424, 0.0, 0.0], [-5.712, 9.894, 0.0], [0.0, 0.0, 26.997]], "sites_fractional": [["W", 0.1784, 0.6929, 0.0622], ["Se", 0.8467, 0.3614, 0.0001], ["Se", 0.8461, 0.3605, 0.1235], ["W", 0.3458, 0.0274, 0.0622], ["Se", 0.0125, 0.6935, 0.0004], ["Se", 0.0121, 0.6937, 0.1238], ["W", 0.1794, 0.194, 0.0621], ["Se", 0.8457, 0.8596, 0.0002], ["Se", 0.8457, 0.861, 0.1234], ["W", 0.3456, 0.5267, 0.0624], ["Se", 0.0134, 0.1941, 0.0001], ["Se", 0.0122, 0.1935, 0.1235], ["W", 0.5123, 0.8601, 0.0618], ["Se", 0.1797, 0.5271, 0.0004], ["Se", 0.1787, 0.5266, 0.1239], ["W", 0.5127, 0.3611, 0.0625], ["Se", 0.1796, 0.0271, 0.0005], ["Se", 0.1784, 0.0268, 0.1235], ["W", 0.6793, 0.6932, 0.0621], ["Se", 0.3463, 0.3605, 0.0006], ["Se", 0.3455, 0.3602, 0.124], ["W", 0.8468, 0.0274, 0.0614], ["Se", 0.5124, 0.6931, 0.0006], ["Se", 0.5129, 0.6943, 0.1237], ["W", 0.6796, 0.1957, 0.0615], ["Se", 0.3453, 0.8599, 0.0009], ["Se", 0.3462, 0.8604, 0.1238], ["W", 0.8458, 0.5273, 0.0621], ["Se", 0.5123, 0.1951, 0.001], ["Se", 0.5128, 0.1939, 0.1237], ["W", 0.0121, 0.8599, 0.0619], ["Se", 0.6789, 0.5266, 0.0004], ["Se", 0.6794, 0.5274, 0.124], ["W", 0.013, 0.3606, 0.0619], ["Se", 0.6788, 0.0272, 0.0002], ["Se", 0.6803, 0.0292, 0.1219], ["O", 0.0217, 0.4111, 0.4746], ["O", 0.1351, 0.3973, 0.806], ["Ta", 0.0894, 0.4115, 0.7395], ["O", 0.1991, 0.5281, 0.4056], ["Ta", 0.6295, 0.7405, 0.6217], ["O", 0.9824, 0.2232, 0.7226], ["N", 0.6899, 0.9101, 0.337], ["O", 0.8326, 0.1423, 0.6399], ["O", 0.8999, 0.3384, 0.5627], ["O", 0.4246, 0.9189, 0.8266], ["Ta", 0.6187, 0.4477, 0.3607], ["O", 0.8848, 0.8821, 0.4939], ["O", 0.5391, 0.3988, 0.6597], ["O", 0.5309, 0.0508, 0.2944], ["Be", 0.0511, 0.5475, 0.6326], ["Ta", 0.7095, 0.2723, 0.7664], ["N", 0.0533, 0.6622, 0.4967], ["N", 0.3494, 0.4491, 0.4714], ["Ta", 0.4536, 0.0659, 0.5801], ["O", 0.6285, 0.1693, 0.5981], ["O", 0.7723, 0.7538, 0.764], ["Ta", 0.166, 0.7402, 0.5593], ["O", 0.8995, 0.3672, 0.7728], ["Ta", 0.7957, 0.292, 0.6333], ["O", 0.3023, 0.3237, 0.2503], ["O", 0.3098, 0.9149, 0.5289], ["O", 0.066, 0.8607, 0.5422], ["Ta", 0.2406, 0.0336, 0.669], ["O", 0.7053, 0.0306, 0.7459], ["O", 0.4867, 0.5859, 0.5566], ["O", 0.0113, 0.7918, 0.3333], ["O", 0.7886, 0.5174, 0.3238], ["O", 0.7604, 0.9373, 0.4239], ["Ta", 0.5892, 0.6447, 0.7637], ["O", 0.2041, 0.8387, 0.6247], ["Ta", 0.9736, 0.8484, 0.7545], ["Ta", 0.8409, 0.4819, 0.5415], ["Ta", 0.5106, 0.9158, 0.7676], ["O", 0.4693, 0.9107, 0.5941], ["O", 0.5978, 0.4703, 0.4324], ["O", 0.7068, 0.6352, 0.6198], ["Ta", 0.5278, 0.5256, 0.4927], ["O", 0.1748, 0.2897, 0.3856], ["O", 0.5017, 0.1283, 0.5118], ["Ta", 0.3119, 0.5393, 0.5838], ["O", 0.0863, 0.0048, 0.6324], ["Ta", 0.4002, 0.0993, 0.3106], ["O", 0.6213, 0.7112, 0.4625], ["O", 0.1593, 0.3878, 0.5567], ["O", 0.7438, 0.3549, 0.4889], ["O", 0.7222, 0.8802, 0.6654], ["Ta", 0.3563, 0.8151, 0.6492], ["Ta", 0.3989, 0.3999, 0.6919], ["O", 0.1519, 0.9206, 0.7224], ["O", 0.9668, 0.7045, 0.8042], ["O", 0.5222, 0.1029, 0.7646], ["O", 0.2879, 0.9721, 0.356], ["O", 0.0568, 0.2253, 0.4642], ["O", 0.4701, 0.2634, 0.8258], ["O", 0.603, 0.5539, 0.8289], ["N", 0.7121, 0.4351, 0.772], ["O", 0.7115, 0.2603, 0.695], ["Ta", 0.4885, 0.1164, 0.8396], ["O", 0.6909, 0.8425, 0.5625], ["O", 0.8128, 0.0994, 0.5094], ["O", 0.5098, 0.0893, 0.4246], ["Ta", 0.177, 0.6103, 0.4674], ["O", 0.92, 0.6778, 0.7107], ["Be", 0.8409, 0.0246, 0.3737], ["O", 0.5081, 0.2889, 0.3162], ["O", 0.4694, 0.4401, 0.7602], ["O", 0.0423, 0.9612, 0.8118], ["O", 0.679, 0.6499, 0.3628], ["Ta", 0.5736, 0.9075, 0.2872], ["N", 0.3904, 0.8276, 0.7171], ["Ta", 0.9865, 0.2546, 0.5278], ["O", 0.0876, 0.9089, 0.4322], ["Ta", 0.4276, 0.9497, 0.4693], ["O", 0.9073, 0.6525, 0.4175], ["O", 0.2551, 0.4491, 0.7163], ["O", 0.5349, 0.7635, 0.787], ["O", 0.9551, 0.4467, 0.3812], ["Ta", 0.954, 0.6037, 0.3575], ["O", 0.9726, 0.4224, 0.6634], ["N", 0.3146, 0.0589, 0.2441], ["Ta", 0.9548, 0.7658, 0.4776], ["O", 0.4059, 0.0281, 0.658], ["O", 0.8927, 0.1826, 0.3801], ["O", 0.3102, 0.1138, 0.5925], ["Ta", 0.254, 0.2684, 0.4517], ["O", 0.0905, 0.5812, 0.7419], ["Ta", 0.2816, 0.3287, 0.3205], ["O", 0.2089, 0.6247, 0.6235], ["Ta", 0.7336, 0.9141, 0.4963], ["N", 0.7456, 0.425, 0.5999], ["O", 0.6602, 0.9173, 0.2257], ["O", 0.9668, 0.0021, 0.3627], ["O", 0.944, 0.9744, 0.7188], ["Be", 0.6636, 0.4861, 0.6281], ["Ta", 0.5718, 0.2791, 0.4571], ["Ta", 0.0281, 0.3349, 0.4075], ["O", 0.4031, 0.0612, 0.9029], ["O", 0.5519, 0.9013, 0.4858], ["O", 0.2949, 0.204, 0.6965], ["Ta", 0.0994, 0.9575, 0.3644], ["N", 0.4079, 0.748, 0.2882], ["O", 0.4415, 0.7017, 0.6291], ["O", 0.2883, 0.7889, 0.438], ["O", 0.1392, 0.6589, 0.3337], ["Ta", 0.6287, 0.7674, 0.3883], ["O", 0.5251, 0.3667, 0.514], ["O", 0.8007, 0.6164, 0.5137], ["O", 0.4434, 0.6997, 0.3832], ["O", 0.5419, 0.619, 0.696], ["O", 0.2157, 0.4537, 0.3109], ["Ta", 0.2865, 0.6301, 0.3377], ["N", 0.2646, 0.6502, 0.5295], ["Ta", 0.8396, 0.0555, 0.699], ["Be", 0.5557, 0.407, 0.8006], ["O", 0.2261, 0.1366, 0.3248], ["O", 0.9989, 0.5989, 0.589], ["O", 0.3238, 0.426, 0.6303], ["O", 0.6596, 0.3254, 0.3926], ["Ta", 0.9185, 0.5661, 0.76], ["O", 0.6756, 0.2046, 0.8396], ["O", 0.4429, 0.4484, 0.348], ["O", 0.3818, 0.2304, 0.4254], ["O", 0.0159, 0.1217, 0.5618], ["Ta", 0.1266, 0.0432, 0.5626], ["O", 0.2208, 0.1508, 0.507], ["H", 0.3464, 0.0209, 0.2167], ["H", 0.2161, 0.03, 0.2392], ["H", 0.3212, 0.2579, 0.2352], ["H", 0.6134, 0.8615, 0.1976], ["H", 0.3601, 0.9685, 0.9137], ["H", 0.6892, 0.5997, 0.8454], ["H", 0.0693, 0.0551, 0.8092], ["H", 0.0673, 0.3789, 0.8307]]}, "structure_after_r2scan": {"lattice_angstrom": [[11.424, 0.0, 0.0], [-5.712, 9.894, 0.0], [0.0, 0.0, 26.997]], "sites_fractional": [["W", 0.2035, 0.7383, 0.0679], ["Se", 0.8716, 0.4069, 0.0054], ["Se", 0.8712, 0.4064, 0.1292], ["W", 0.3716, 0.074, 0.0675], ["Se", 0.0383, 0.7397, 0.0056], ["Se", 0.0375, 0.7399, 0.1296], ["W", 0.2047, 0.24, 0.0672], ["Se", 0.8718, 0.9066, 0.0053], ["Se", 0.8716, 0.907, 0.1291], ["W", 0.3706, 0.5726, 0.0673], ["Se", 0.0381, 0.2401, 0.0053], ["Se", 0.038, 0.2396, 0.1292], ["W", 0.5397, 0.9073, 0.0674], ["Se", 0.2043, 0.573, 0.0055], ["Se", 0.2042, 0.5721, 0.1297], ["W", 0.5381, 0.4067, 0.0673], ["Se", 0.205, 0.0732, 0.0054], ["Se", 0.2043, 0.0736, 0.129], ["W", 0.7055, 0.7398, 0.0672], ["Se", 0.3714, 0.4067, 0.0053], ["Se", 0.3712, 0.4064, 0.1291], ["W", 0.8714, 0.0734, 0.0671], ["Se", 0.5382, 0.7397, 0.0056], ["Se", 0.5383, 0.7392, 0.1287], ["W", 0.7044, 0.2404, 0.0671], ["Se", 0.3707, 0.9051, 0.0068], ["Se", 0.3721, 0.9064, 0.1291], ["W", 0.8714, 0.5734, 0.0675], ["Se", 0.5377, 0.2403, 0.0054], ["Se", 0.5383, 0.2405, 0.1294], ["W", 0.0381, 0.9065, 0.0673], ["Se", 0.7049, 0.573, 0.0054], ["Se", 0.7047, 0.5732, 0.1293], ["W", 0.0381, 0.4065, 0.0674], ["Se", 0.7048, 0.0737, 0.0051], ["Se", 0.7058, 0.0752, 0.1289], ["O", 0.0261, 0.4099, 0.4737], ["O", 0.1294, 0.3899, 0.7971], ["Ta", 0.071, 0.3982, 0.7318], ["O", 0.2066, 0.5097, 0.4047], ["Ta", 0.615, 0.7267, 0.6198], ["O", 0.9582, 0.2072, 0.7185], ["N", 0.689, 0.9054, 0.3437], ["O", 0.8048, 0.117, 0.6362], ["O", 0.8646, 0.3125, 0.5607], ["O", 0.4077, 0.9063, 0.8269], ["Ta", 0.6236, 0.4427, 0.3601], ["O", 0.9177, 0.9036, 0.5084], ["O", 0.5285, 0.3821, 0.6615], ["O", 0.5355, 0.0478, 0.2983], ["Be", 0.0371, 0.5185, 0.6217], ["Ta", 0.6931, 0.2562, 0.7673], ["N", 0.0734, 0.6731, 0.4849], ["N", 0.3517, 0.4243, 0.4789], ["Ta", 0.4289, 0.0484, 0.5776], ["O", 0.5981, 0.1674, 0.5987], ["O", 0.747, 0.7337, 0.7595], ["Ta", 0.1605, 0.7246, 0.5551], ["O", 0.8844, 0.3556, 0.7703], ["Ta", 0.7732, 0.2693, 0.6325], ["O", 0.3195, 0.32, 0.2518], ["O", 0.3124, 0.8983, 0.5245], ["O", 0.0651, 0.8324, 0.5398], ["Ta", 0.2097, 0.0116, 0.6612], ["O", 0.6854, 0.0116, 0.7469], ["O", 0.4918, 0.5872, 0.5561], ["O", 0.0149, 0.7793, 0.3311], ["O", 0.7926, 0.5068, 0.3229], ["O", 0.789, 0.9212, 0.4265], ["Ta", 0.5637, 0.6241, 0.7608], ["O", 0.1843, 0.8174, 0.62], ["Ta", 0.9484, 0.8289, 0.7486], ["Ta", 0.8043, 0.4569, 0.5417], ["Ta", 0.4911, 0.8984, 0.7675], ["O", 0.4598, 0.9026, 0.5948], ["O", 0.5938, 0.4562, 0.4327], ["O", 0.6977, 0.6263, 0.6223], ["Ta", 0.5359, 0.5173, 0.4956], ["O", 0.1792, 0.275, 0.3861], ["O", 0.4925, 0.1186, 0.5086], ["Ta", 0.3078, 0.5334, 0.5819], ["O", 0.0489, 0.9703, 0.6242], ["Ta", 0.4006, 0.0918, 0.3124], ["O", 0.6352, 0.7034, 0.466], ["O", 0.132, 0.3926, 0.5627], ["O", 0.7468, 0.3361, 0.4839], ["O", 0.6891, 0.8617, 0.6663], ["Ta", 0.3399, 0.8039, 0.6484], ["Ta", 0.3796, 0.38, 0.6872], ["O", 0.1226, 0.8979, 0.7152], ["O", 0.9473, 0.687, 0.7987], ["O", 0.5086, 0.0875, 0.7643], ["O", 0.2864, 0.9637, 0.3572], ["O", 0.0586, 0.2228, 0.4654], ["O", 0.4481, 0.2439, 0.8224], ["O", 0.5774, 0.532, 0.8252], ["N", 0.6907, 0.4172, 0.7693], ["O", 0.7, 0.241, 0.6954], ["Ta", 0.4727, 0.1025, 0.8399], ["O", 0.6937, 0.8398, 0.5632], ["O", 0.8115, 0.0926, 0.5063], ["O", 0.5209, 0.0839, 0.4223], ["Ta", 0.188, 0.6074, 0.462], ["O", 0.8912, 0.6563, 0.7061], ["Be", 0.8463, 0.0139, 0.3733], ["O", 0.5013, 0.2847, 0.3177], ["O", 0.4415, 0.4177, 0.7566], ["O", 0.0171, 0.9399, 0.8065], ["O", 0.6885, 0.6449, 0.363], ["Ta", 0.5791, 0.9055, 0.2911], ["N", 0.3703, 0.8118, 0.7163], ["Ta", 0.9795, 0.2593, 0.5273], ["O", 0.0725, 0.9044, 0.4289], ["Ta", 0.4368, 0.9424, 0.4667], ["O", 0.906, 0.6401, 0.4155], ["O", 0.2314, 0.4304, 0.705], ["O", 0.5109, 0.7431, 0.7854], ["O", 0.96, 0.4376, 0.3819], ["Ta", 0.9585, 0.5932, 0.3571], ["O", 0.9586, 0.403, 0.6572], ["N", 0.3238, 0.0519, 0.2447], ["Ta", 0.9612, 0.757, 0.4763], ["O", 0.3782, 0.0072, 0.6557], ["O", 0.8957, 0.1699, 0.3817], ["O", 0.2762, 0.0798, 0.5875], ["Ta", 0.2491, 0.2492, 0.4532], ["O", 0.0702, 0.5667, 0.7345], ["Ta", 0.2941, 0.3232, 0.3211], ["O", 0.1954, 0.6123, 0.6181], ["Ta", 0.7433, 0.9105, 0.4976], ["N", 0.7401, 0.4201, 0.6054], ["O", 0.6705, 0.9205, 0.2311], ["O", 0.9664, 0.9934, 0.3534], ["O", 0.9206, 0.957, 0.7137], ["Be", 0.6568, 0.4789, 0.6337], ["Ta", 0.5749, 0.268, 0.4551], ["Ta", 0.032, 0.3233, 0.408], ["O", 0.4041, 0.0638, 0.9058], ["O", 0.5642, 0.8951, 0.4819], ["O", 0.2659, 0.1839, 0.688], ["Ta", 0.0967, 0.9473, 0.3607], ["N", 0.4163, 0.7426, 0.2908], ["O", 0.4251, 0.6876, 0.6271], ["O", 0.3074, 0.7852, 0.4315], ["O", 0.1483, 0.6488, 0.3369], ["Ta", 0.6371, 0.7578, 0.3918], ["O", 0.5684, 0.3807, 0.5201], ["O", 0.8063, 0.615, 0.5117], ["O", 0.4504, 0.6823, 0.3877], ["O", 0.5168, 0.5977, 0.6929], ["O", 0.2276, 0.4473, 0.311], ["Ta", 0.2972, 0.6217, 0.3399], ["N", 0.2682, 0.64, 0.5248], ["Ta", 0.8148, 0.0385, 0.6974], ["Be", 0.5303, 0.3863, 0.7964], ["O", 0.2304, 0.128, 0.3243], ["O", 0.9872, 0.5673, 0.5745], ["O", 0.3236, 0.4091, 0.6213], ["O", 0.6616, 0.317, 0.3903], ["Ta", 0.8981, 0.5484, 0.7551], ["O", 0.6599, 0.1933, 0.84], ["O", 0.4494, 0.4491, 0.3513], ["O", 0.3829, 0.2169, 0.4285], ["O", 0.0145, 0.1341, 0.5624], ["Ta", 0.0798, 0.0127, 0.5553], ["O", 0.204, 0.1235, 0.505], ["H", 0.3668, 0.0273, 0.2167], ["H", 0.2231, 0.0114, 0.2384], ["H", 0.3287, 0.2486, 0.2361], ["H", 0.6371, 0.8548, 0.2045], ["H", 0.3658, 0.9767, 0.9217], ["H", 0.6628, 0.5771, 0.8423], ["H", 0.0472, 0.0348, 0.803], ["H", 0.0715, 0.3803, 0.8246]]}, "definitions": "The barrier for holes is the channel's valence edge less the insulator's, and that for electrons is the insulator's conduction edge less the channel's. By our own rule, the glass's valence edge passes over one filled level for every 20 anions, which in oxides usually puts it 0.2 to 0.7 eV under the highest, and with nitrogen can put it further. Its conduction edge passes over up to as many empty levels that are spread over fewer than ten atoms.", "run_times": ["r²SCAN and HSE06 on the channel in our DFT code, 2 runs (3 to 12 atoms): 24 to 45 s each on 16 vCPUs (AMD EPYC, Intel Xeon).", "melt, quench and vibrations of the glass with PET-MAD, 6 runs (97 atoms): 979 to 2,559 s each on 4 vCPUs (AMD EPYC, Intel Xeon).", "r²SCAN relaxation of the glass in our DFT code, 6 runs (97 atoms): 176 to 738 s each on 16 vCPUs (AMD EPYC, Intel Xeon).", "levels of the glass in our DFT code, once with HSE06 and twice with dielectric-dependent PBE0, 6 runs (97 atoms): 195 to 451 s each on 16 vCPUs (AMD EPYC).", "melt and quench of the film with PET-MAD, 16 runs (138 atoms): 1,253 to 2,501 s each on 4 vCPUs (AMD EPYC, Intel Xeon).", "relaxation of the sheet on the film with PET-MAD and D3, 16 runs (174 atoms): 424 to 708 s each on 4 vCPUs (AMD EPYC, Intel Xeon).", "r²SCAN+rVV10 relaxation of the stack in our DFT code, 16 runs (174 atoms): 92 to 639 s each on 16 vCPUs (AMD EPYC, Intel Xeon)."]}